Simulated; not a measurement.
{"formula": "YPO4", "space_group": "I4_1/amd", "property": "the optical frequencies, with the atoms that move in each", "method": {"name": "lattice dynamics at Γ, starting from the crystal as relaxed in HSEsol", "program": "our DFT code", "run_in": "HSEsol", "as_run": ["Our DFT code calculated the vibrations at Γ by perturbation theory in HSEsol, for the relaxed crystal."], "in_general": "The harmonic frequencies at the zone centre of the primitive cell are calculated in the ground state's own method and magnetic order, for a metal or an insulator. They leave out the longitudinal shift, anharmonicity and the rest of the zone, so they can't show that a crystal is stable. Against 15 or more crystals' measurements, r²SCAN's and HSE06's highest frequency was typically 2 or 3% off, more if soft. Our DFT code gives the force constants, or VASP the forces on displaced atoms, from which our own scripts take them. The scripts impose the crystal's symmetry and the acoustic sum rule, and find the modes."}, "notes": ["Our DFT code calculated the vibrations at Γ by perturbation theory in HSEsol, for the relaxed crystal."], "structure": {"origin_choice": 2, "cell": {"a": 6.852, "c": 5.973}, "sites": [["Y", "4a", 0, 0.75, 0.125], ["P", "4b", 0, 0.25, 0.375], ["O", "16h", 0, 0.0751, 0.2149]], "relaxed_in": "HSEsol", "starting_structure": "a measured one from the Crystallography Open Database"}, "values": {"lowest_optical_vibration_at_Γ_in_cm⁻¹": 119, "highest_vibration_at_Γ_without_the_longitudinal_shift_in_cm⁻¹": 1090}, "notes_on_the_results": {"notes": ["Optical vibrations at Γ in cm⁻¹, each with the element that has the largest share of its kinetic energy: 119 (100% O), 156 (×2, 52% O), 187 (82% Y), 211 (×2, 58% Y), 227 (×2, 47% Y), 231 (100% O), 298 (×2, 69% O), 308 (49% Y), 315 (59% O), 330 (100% O), 339 (×2, 93% O), 418 (100% O), 487 (100% O), 520 (×2, 71% O), 559 (100% O), 582 (×2, 77% O), 637 (66% O), 659 (71% O), 1008 (100% O), 1019 (×2, 59% O), 1022 (100% O), 1050 (×2, 59% O), 1089 (59% O), 1090 (55% O). In a polar crystal these are the transverse frequencies.", "Each element's frequency in cm⁻¹, if one of its atoms moved in every primitive cell, all in step, with the other atoms held, as a root mean square over sites and directions: Y 211, P 754 and O 608. The root mean square of all the frequencies at Γ, with the three acoustic ones as zero, is 591 cm⁻¹."]}, "run_times": {"this_calculation": ["Our DFT code, HSEsol DFPT Γ-point phonons with their ground state (12 atoms, 4×4×4 k-mesh): 5.1 min on 16 vCPUs (AMD EPYC)."]}}